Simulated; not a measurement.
{"formula": "BaEr2NiO5", "space_group": "Immm", "property": "magnetic ground state among collinear orders", "method": {"name": "r²SCAN+U (U = 2.4 eV on Ni)", "program": "our DFT code", "known_error": "On oxides and halides with a U in our tests, it told rightly whether a magnet has a net moment or is an antiferromagnet in 158 of 184, missed measured ordered moments by 0.3 μB on average, and gave an order to 10 of 11 that really have none. Its competing phases and elements may have used any of our builds. Put on one zero, their energies agreed within 0.13 meV per atom in nine of ten, but about one magnetic run in fifty ended in another state."}, "notes": ["The moments are spins alone, and a site's is that within a sphere whose radius is about 0.4 of its atom's shortest bond.", "A label such as O2 counts that element's sites, in the structure's order.", "Er is calculated as trivalent, with its 4f electrons held in the core, so their moment and levels are left out. Its PAW file is pslibrary's, regenerated with an added f projector that was set by agreement with VASP.", "In our tests on oxides of divalent Mn or Ni, the gap in r²SCAN with a U was mostly too narrow, by up to 1.8 eV."], "caution": "Some of these results are doubtful; see the notes after them.", "structure": {"cell": {"a": 3.748, "b": 5.708, "c": 11.239}, "sites": [["Ba", "2a", 0, 0, 0], ["Er", "4j", 0.5, 0, 0.297], ["Ni", "2c", 0.5, 0.5, 0], ["O", "2d", 0.5, 0, 0.5], ["O", "8l", 0, 0.2395, 0.3491]], "relaxed_in": "r²SCAN+U (U = 2.4 eV on Ni)", "starting_structure": "a measured one from the Crystallography Open Database"}, "values": {"magnetic_order_without_4f_moments": "antiferromagnetic", "kind_of_order_is_decided_in_this_method": true, "net_moment_without_4f_moments_μB_per_formula_unit": 0.0, "site_moments_without_4f_moments_μB": {"Ni": [1.6, -1.6], "O2": [0.05, -0.05]}, "list_of_orders": [{"order": "the ground state's order (spins opposed in all of the Ni–Ni pairs at 3.75 Å, all at 5.71 Å and half at 6.58 Å)", "energy_meV_per_magnetic_atom": -60}, {"order": "spins opposed in all of the Ni–Ni pairs at 3.75 Å, none at 5.71 Å and half at 6.58 Å", "energy_meV_per_magnetic_atom": -60}, {"order": "spins opposed in half of the Ni–Ni pairs at 3.75 Å, all at 5.71 Å and half at 6.58 Å", "energy_meV_per_magnetic_atom": -31}, {"order": "spins opposed in half of the Ni–Ni pairs at 3.75 Å, none at 5.71 Å and 1/4 at 6.58 Å", "energy_meV_per_magnetic_atom": -31}, {"order": "parallel spins", "energy_meV_per_magnetic_atom": 0}]}, "measured": ["The measured magnetic order is antiferromagnetic, by neutron diffraction, at low temperature (quoted by Basu et al., arXiv:1406.6032, 2014). The calculation holds the 4f electrons of Er in the core, and so leaves out their moments.", "A real order can be non-collinear, or repeat over a longer distance than any of the few arrangements that are calculated."], "ground_state": {"method": "r²SCAN+U", "program": "our DFT code", "energy_above_hull_meV_per_atom": 12}, "notes_on_the_results": {"notes": ["By their coarse meshes of k-points, the list's energies can be several meV off.", "Spins are opposed in all of the Ni–Ni pairs at 3.75 Å. The spins form alternating (110) layers, 3.1 Å apart. The pairs that O bridges at over 140° are Ni–O–Ni at 3.75 Å (180°), all opposed.", "This is the lowest state found from eight collinear starts. The list's distances and energies, per Ni, are from rougher runs with fewer k-points, on the structure relaxed from parallel spins. With the full k-points, and relaxed only where that promised a gain, this state lies 60 meV per Ni below parallel spins. Relaxing this order promised next to no gain, so its structure is the one to which the parallel start relaxed. The list leaves out further states, from −1.1 up."]}}